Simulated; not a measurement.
{"formula": "SrLa3NiCoO8", "space_group": "Pm", "property": "refractive index and optical absorption", "method": {"name": "r²SCAN+U by independent particles, moved to HSE06's gap, without excitons, local fields, phonons or spin–orbit coupling", "program": "dft", "known_error": "We have no test on magnets, and in our tests on 54 other crystals with direct gaps over 1.2 eV, it missed the refractive index measured below the gap by 3% on average."}, "notes": ["The onsets share the error of HSE06's gap. In our tests on 44 magnetic insulators of 3d metals, HSE06 missed the measured gap, mostly an edge of absorption, by 0.7 eV on average, and was usually too wide.", "The remaining notes are on the crystal's structure and ground state.", "In our tests on oxides, the gap in r²SCAN with a U missed measured ones by 0.5 eV on average, and was about as often too wide as too narrow.", "r²SCAN+U can choose the wrong magnetic order, or give one to a crystal that really has none.", "With a U, an order of the d orbitals can distort a crystal far more than it really does."], "caution": "Some of these results are doubtful; see the notes after them.", "values": {"refractive_index_at_long_wavelengths": 2.27, "electronic_permittivity": 5.15, "refractive_index_at_589_nm": 2.58, "refractive_index_at_589_nm_by_polarisation": {"perpendicular to the ab plane": 2.18, "along b": 2.7, "along a": 2.81}, "birefringence_at_long_wavelengths": 0.235, "birefringence_at_589_nm": 0.637, "abbe_number": null, "onset_of_direct_absorption_at_1_per_μm_eV": 2.27, "onset_above_band_gap_eV": 0.2, "onset_of_direct_absorption_at_10_per_μm_eV": 2.38, "direct_absorption_at_589_nm_per_μm": 0, "efficiency_of_an_ideal_solar_cell_0.5_μm_thick_by_direct_absorption_percent": 15.2}, "structure": {"cell": {"a": 5.394, "b": 5.398, "c": 6.941, "beta": 112.86}, "sites": [["Sr", "1a", 0, 0, 0], ["La", "1a", 0.2801, 0, 0.5612], ["La", "1b", 0.5093, 0.5, 0.0075], ["La", "1b", 0.7798, 0.5, 0.5658], ["Ni", "1a", 0.6381, 0, 0.2787], ["Co", "1b", 0.1374, 0.5, 0.2766], ["O", "1a", 0.4677, 0, 0.9359], ["O", "1a", 0.8035, 0, 0.6129], ["O", "1b", 0.3229, 0.5, 0.6452], ["O", "1b", 0.9531, 0.5, 0.9286], ["O", "2c", 0.3893, 0.2593, 0.2878], ["O", "2c", 0.8997, 0.2577, 0.2916]], "relaxed_in": "r²SCAN+U (U = 2.4 eV on Ni and 2.3 eV on Co)", "starting_structure": "a calculated one from the Materials Project"}, "ground_state": {"method": "r²SCAN+U", "program": "dft", "energy_above_hull_meV_per_atom": 0, "magnetic_order": "antiferromagnetic"}, "notes_on_the_results": {"notes": ["Every transition is moved up by 1.25 eV, which makes the least direct gap 2.26 eV, as in HSE06. The band gap in HSE06 is 2.06 eV, and without phonons nothing is absorbed between the two.", "The transition across r²SCAN+U's least direct gap is forbidden or nearly so: its Kane energy 2|p|²/m is under 0.01 eV. No transition at that point up to 3.0 eV higher has a mean Kane energy of 1 eV.", "Some polarisation reaches 1 per μm at 2.26 eV, and at 3.27 eV all of them do, a spread of 1.00 eV. The first polarisation lies along a and the last perpendicular to the ab plane, 90° apart.", "Up to 9 eV, the mean ε₂, smoothed by 0.1 eV, has peaks of 3.5 at 2.6 eV, 3.7 at 3.2 eV and 4.6 at 7.2 eV.", "The mean index rises by 0.1175 from 656 to 486 nm, for an Abbe number of 13.5, which doesn't count, since the crystal absorbs at or near those wavelengths.", "Sunlight (AM1.5G) offers 13.2 mA/cm² above the band gap of 2.06 eV, of which a film 500 nm thick on a mirror, with no reflection at its front, absorbs 9.4 by direct transitions. With only the radiative loss of a perfect absorber with that gap, a film's efficiency would be 15.2%. That is as uncertain as the absorption near the edge.", "The shift exceeds the gap that it corrects, so the strength of the absorption near the edge is uncertain. Where that absorption is strong, the index is uncertain too, even at long wavelengths. In a magnet one shift for all transitions is crude, and those within an ion's own shell, which colour many such crystals, are missing. r²SCAN+U misplaces the f levels of La, so the transitions from or to them are unreliable.", "The remaining notes are on the crystal's structure and ground state.", "The crystal's relaxation began in space group Amm2 with 14 atoms in the primitive cell, and didn't keep that symmetry."]}, "run_times": {"this_property": ["HSE06 single point with band energies (28 atoms, 18 k-points, bands at 6 k-points, spin-polarised): 1.7 min on 16 vCPUs (AMD EPYC).", "r²SCAN+U single point with independent-particle optics (28 atoms, 120 k-points, 310 bands, k·p interpolation between the k-points, spin-polarised): 5.4 min on 16 vCPUs (AMD EPYC).", "r²SCAN+U single point with independent-particle optics (28 atoms, 120 k-points, 1 k-point for the optics, 138 empty bands, spin-polarised): 2.5 min on 16 vCPUs (AMD EPYC).", "Together these used 2.6 vCPU-hours."]}}